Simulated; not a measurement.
{"fragment": "H2", "formula": "H2", "covered_by": "CH2CHCH2*, 3 in the cell, or 2.9 a nm²", "face": "Ir(111)", "about": "Part of a network of reactions for the thermal atomic layer deposition of Ir on itself. The slab was cut from the crystal at rev-vdW-DF2's lattice (a = 3.859 Å), and is 11.1 Å thick, with its lowest 67% of atoms held. In rev-vdW-DF2's tests of this slab with Cl, CO and an adatom, a finer k-mesh than the energies' moved an energy of adsorption by up to 0.02 eV (1.0%), a wider cell (where the site was the same) by 0.05 eV (2.3%), and more held layers by 0.06 eV (2.9%), where the percentages are of those energies' mean size.", "method": "Plane-wave PAW DFT in our DFT code. rev-vdW-DF2 made the structures and vibrations, from starts that learned potentials proposed, and r²SCAN+rVV10, optB88-vdW and RPBE are single points on those structures. optB88-vdW is close kin to rev-vdW-DF2, so their agreement shows little. RPBE has no dispersion, so it binds large fragments too weakly, to the slab and to each other. A star marks what is adsorbed. Energies are electronic, with no zero-point energy unless they say so. PET-MAD ran with D3 dispersion. The slab is Ir96, with its lowest 64 atoms held, in a cell of 1.03 nm² by 27.5 Å, with a dipole correction. Its k-mesh is 2×2 shifted for structures and 3×3 shifted for energies, which are extrapolated from a Gaussian smearing of 0.2 eV. Each energy had a search for lower electronic states. rev-vdW-DF2's also tested for a magnet, and the other methods have spin only where it found one. In a bond or a structure the slab's atoms are marked (s) and the layer's (l), and z is from the slab's highest atom under the layer alone. Atoms count as bonded within 1.22 times the sum of their covalent radii plus 0.1 Å, and hollows of different stacking aren't told apart. Wavenumbers are with the slab held still, so by the reduced mass the stretch of a bond to one of its atoms is too low, by up to about half where that atom is much the lighter. The layer is held still too, so the stretch of a heavy atom's bond to one of its light atoms can be several times too low. The layer's copies are spectators, and whatever the equation names is added to them. Every structure has that same count, which stay whole on the slab but are arranged anew, and its energy is taken against the layer alone, as its own search arranged it, which needn't be the lowest way. What is added can squeeze the spectators into the rest of a small cell, which can cost more than on a wide face at this coverage. Only a metal atom that is added, bare or in a complex, may bond to spectators, and not if one of its ligands is their like. Any other bond to one counts as another species, and so as another step. Whether such a layer would form, or last at a process's temperature, isn't tested here.", "the_layer_alone_in_rev-vdW-DF2": {"copies_by_their_bonds": {"C to 1 Ir (×3)": 3}}, "known_errors": ["Against 9 binding energies of H, O and small molecules on Ru, Rh and Ir, derived from measurements, the mean absolute error was 0.33 eV (29% of the mean size) in rev-vdW-DF2, 0.49 (43%) in r²SCAN+rVV10, 0.33 (29%) in optB88-vdW and 0.29 (25%) in RPBE. In rev-vdW-DF2, all of them were too strong. RPBE's error is mostly that of NH₃ and two alkanes, which it binds too weakly or not at all. In rev-vdW-DF2, 7 differences between them of over 0.2 eV (0.61 on average) were 25% off, and 100% had the right sign. So rev-vdW-DF2 missed our pass mark (0.2 eV and 25%, with differences under 50% off and 85% right in sign). Trends between faces are barely tested. No measured case had a halogen, a precursor or a large ligand, or was on Mo or a compound.", "That check is of clean faces. Among spectators only two values were checked, water's binding among O on Ru and CO's barrier to burning among O on Rh (with 0.44 of a layer, against the measured 0.5), and the mean absolute error was 0.18 eV (20% of the mean size) in rev-vdW-DF2, 0.33 (37%) in r²SCAN+rVV10, 0.18 (21%) in optB88-vdW and 0.27 (30%) in RPBE. These are too few for a pass.", "A lower arrangement may exist. A fragment that is no step's reactant has seldom had such a start.", "Of 161 random states and tops on covered faces, a search twice as long from another seed found one lower by over 0.1 eV for 29 (18%), by 1.12 eV at most, and only a higher one for 25. It found one for 1 of the 2 that had none.", "In 14 random cases with no spin in the narrower cells, VASP's r²SCAN+rVV10 gave the saddles' heights over their two ends within 0.008 eV of this program's on average (1.0% of their mean size), and 0.04 eV at worst."], "search": "The learned potential PET-MAD relaxed 56 starts, and then 32 changes to the lowest. The starts brought the free molecule down onto the layer or into a hole in it, or took its poses from the clean face, so a lower form may lie behind a barrier. Another learned potential relaxed the lowest again. DFT relaxed 5 of the proposed structures.", "reaction": "H2(g) → H2*", "its_energy_eV": {"covered": {"rev-vdW-DF2": -0.09, "r²SCAN+rVV10": -0.11, "optB88-vdW": -0.1, "RPBE": 0.07, "range": "0.18 eV, of values near zero (0.02 eV without RPBE)", "signs": "differ, but only by RPBE's"}, "clean": {"rev-vdW-DF2": -0.05, "r²SCAN+rVV10": -0.06, "optB88-vdW": -0.06, "RPBE": 0.02}}, "rise_from_the_clean_face_eV": {"rev-vdW-DF2": -0.04, "r²SCAN+rVV10": -0.06, "optB88-vdW": -0.04, "RPBE": 0.05, "range": "0.11 eV, of values near zero (0.02 eV without RPBE)", "signs": "differ, but only by RPBE's"}, "in_rev-vdW-DF2": {"bonded": "it lies clear of the slab", "bonded_on_the_clean_face": "no bond to the slab", "bonds_to_the_slab_Å": "none, and the nearest contact is 3.52 Å", "own_bonds_Å": {"H1–H2": 0.76}, "bader_charge_e": -0.01, "bader_charges_e": {"H1": 0.0, "H2": -0.01}, "work_function_eV": {"the_layer_alone": 4.14, "with_it": 4.12}, "wavenumbers_cm-1": "130 185 192 307 309 4218", "to_the_nearest_spectators_Å": ["H1–H(l) 2.56", "H1–H(l) 2.56", "H1–H(l) 2.57"], "structure_Å": "H1 0.00 0.00 2.89; H2 0.01 -0.01 3.65; H(l) -0.43 -2.42 2.18; H(l) 2.31 0.83 2.18; H(l) -1.88 1.59 2.18"}, "run_times": ["a search for a fragment's layers with the learned potential PET-MAD (152 atoms): 3,305 s on 16 vCPUs (AMD EPYC).", "anneals by molecular dynamics, and relaxations with a learned potential, and not DFT (120 atoms): 92 s on one shared H100.", "relaxations with a learned potential, and not DFT, 2 runs (120 to 122 atoms): 2 to 3 s each on one shared H100.", "rev-vdW-DF2 relaxation of a slab in our DFT code, 9 runs (120 to 122 atoms): 122 to 490 s each on 16 vCPUs (AMD EPYC, Intel Xeon).", "rev-vdW-DF2 single point on a slab in our DFT code, with a search for lower electronic states, 4 runs (120 to 122 atoms): 62 to 1,733 s each on 16 vCPUs (AMD EPYC, Intel Xeon).", "a search for a fragment's poses with the learned potential PET-MAD (98 atoms): 132 s on 16 vCPUs (AMD EPYC).", "a search for a fragment's poses among spectators with the learned potential PET-MAD (122 atoms): 461 s on 16 vCPUs (AMD EPYC).", "r²SCAN+rVV10 single point on a slab in our DFT code, with a search for lower electronic states, 2 runs (120 to 122 atoms): 332 to 398 s each on 16 vCPUs (AMD EPYC).", "optB88-vdW single point on a slab in our DFT code, with a search for lower electronic states, 2 runs (120 to 122 atoms): 81 to 85 s each on 16 vCPUs (AMD EPYC).", "RPBE single point on a slab in our DFT code, with a search for lower electronic states, 2 runs (120 to 122 atoms): 84 to 95 s each on 16 vCPUs (AMD EPYC).", "rev-vdW-DF2 force constants of an adsorbate by finite differences in our DFT code (122 atoms): 381 s on 16 vCPUs (AMD EPYC)."]}